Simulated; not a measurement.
{"formula": "As2Se3", "space_group": "R-3m", "property": "Seebeck coefficient against doping and temperature", "of": {"carriers": "electrons"}, "method": {"name": "Boltzmann equation at a constant relaxation time, on HSE06's bands with spin–orbit coupling, as our own script fitted them to its levels and r²SCAN's", "program": "The DFT code and BoltzTraP2 26.3.1", "known_error": "In our tests on 16 doped crystals with gaps under 1 eV in r²SCAN, it missed 66 measured coefficients by 20 μV/K in the median, and nine in ten by under 70. Our checks add no k-points between the lines that a note describes, so a value can occasionally be off by several times what they show, above all where many bands cross near an edge, as in a supercell."}, "notes": ["Each mass is that of one parabolic band with as many electrons and the same conductivity or Seebeck coefficient. Those are of the electrons alone, and count the undoped crystal's own among them.", "The values without an axis are for grains of all orientations side by side.", "While one sign of carrier conducts, the coefficient depends on how the relaxation time changes with energy, and not on its length. The second set of values has scattering in proportion to the density of states, which in doped crystals missed measurements by more, nearly always falling short, and sometimes had the wrong sign.", "Doping only moves the Fermi level in the static crystal's bands, which is crude at 10²¹ per cm³. Phonon drag and polarons are left out, and whether the crystal can be so doped or so heated isn't calculated."], "caution": "Some of these results are doubtful; see the notes after them.", "structure": {"cell": {"a": 3.772, "c": 28.113}, "sites": [["As", "6c", 0, 0, 0.3956], ["Se", "3a", 0, 0, 0], ["Se", "6c", 0, 0, 0.2193]], "relaxed_in": "r²SCAN+rVV10", "starting_structure": "a calculated one from the Open Quantum Materials Database"}, "values": {"net_doping_per_cm3": [1e+18, 1e+19, 1e+20, 1e+21], "seebeck_coefficient_microvolt_per_K": {"300 K": [-295, -148, -91, -50], "600 K": [-468, -290, -155, -88], "900 K": [-340, -380, -221, -118]}, "seebeck_coefficient_with_scattering_by_density_of_states_microvolt_per_K": {"300 K": [-220, -56, -17, -12], "600 K": [-330, -146, -36, -19], "900 K": [-365, -225, -78, -27]}, "seebeck_coefficient_by_axis_microvolt_per_K": {"a": {"300 K": [-295, -147, -90, -47], "600 K": [-467, -287, -153, -83], "900 K": [-374, -377, -217, -112]}, "c": {"300 K": [-294, -156, -100, -70], "600 K": [-490, -315, -178, -115], "900 K": [-105, -411, -261, -148]}}, "conductivity_over_relaxation_time_1e18_per_ohm_m_s": {"300 K": [0.17, 1.5, 12, 77], "600 K": [0.13, 1.2, 10, 76], "900 K": [0.19, 1.0, 9.3, 73]}, "conductivity_over_relaxation_time_by_axis_1e18_per_ohm_m_s": {"a": {"300 K": [0.24, 2.1, 16, 100], "600 K": [0.18, 1.7, 14, 98], "900 K": [0.25, 1.4, 13, 94]}, "c": {"300 K": [0.038, 0.33, 3.1, 30], "600 K": [0.032, 0.3, 2.8, 31], "900 K": [0.07, 0.3, 2.8, 31]}}, "undoped_seebeck_coefficient_microvolt_per_K": {"600 K": -187, "900 K": -129}, "undoped_seebeck_coefficient_with_scattering_by_density_of_states_microvolt_per_K": {"600 K": -581, "900 K": -378}, "undoped_seebeck_coefficient_by_axis_microvolt_per_K": {"a": {"600 K": -289, "900 K": -192}, "c": {"600 K": 358, "900 K": 201}}, "undoped_conductivity_over_relaxation_time_1e18_per_ohm_m_s": {"600 K": 0.0064, "900 K": 0.14}, "undoped_conductivity_over_relaxation_time_by_axis_1e18_per_ohm_m_s": {"a": {"600 K": 0.0081, "900 K": 0.18}, "c": {"600 K": 0.003, "900 K": 0.069}}, "undoped_carriers_of_each_sign_per_cm3": {"600 K": 3.2e+16, "900 K": 8.8e+17}, "fermi_level_above_the_conduction_band_bottom_eV": {"300 K": [-0.02, 0.07, 0.2, 0.46], "600 K": [-0.12, 0.01, 0.17, 0.45], "900 K": [-0.23, -0.08, 0.12, 0.42]}, "conductivity_mass_in_electron_masses": {"300 K": [0.16, 0.19, 0.24, 0.37], "600 K": [0.22, 0.23, 0.27, 0.37], "900 K": [0.27, 0.27, 0.3, 0.38]}, "seebeck_mass_in_electron_masses": {"300 K": [0.21, 0.28, 0.69, 1.7], "600 K": [0.42, 0.47, 0.69, 1.5], "900 K": [0.65, 0.67, 0.83, 1.5]}, "highest_power_factor_over_relaxation_time_1e10_W_per_m_K2_s": {"300 K": 19, "600 K": 58, "900 K": 100}, "doping_at_that_power_factor_per_cm3": {"300 K": 1e+21, "600 K": 1e+21, "900 K": 1e+21}, "seebeck_coefficient_at_that_power_factor_microvolt_per_K": {"300 K": -50, "600 K": -88, "900 K": -118}, "with_a_coefficient_of_at_least_100_microvolt_per_K": {"highest_power_factor_over_relaxation_time_1e10_W_per_m_K2_s": {"300 K": 9.7, "600 K": 30}, "doping_at_that_power_factor_per_cm3": {"300 K": 8e+19, "600 K": 4e+20}, "seebeck_coefficient_at_that_power_factor_microvolt_per_K": {"300 K": -101, "600 K": -100}}, "gap_of_these_bands_eV": 0.74}, "ground_state": {"method": "r²SCAN+rVV10", "program": "dft", "energy_above_hull_meV_per_atom": 36, "magnetic_order": "none"}, "notes_on_the_results": {"notes": ["The bands are r²SCAN's, corrected by a fit to HSE06's own levels at 46 k-points. Near the edges the fit misses a point that is left out of it by about 4 meV, on average.", "The bands have a gap of 0.74 eV, against a gap of 0.51 eV in r²SCAN with spin–orbit coupling. HSE06 was made self-consistent on a thin k-mesh, which can widen a narrow gap by about 0.05 eV.", "Within 0.3 eV of their bottom, the conduction bands have minima at Γ (one valley) and at a point near k = (0, 0.09, 1.1) (6 valleys, 0.15 eV higher). Here k is in the reciprocal axes of the conventional cell. Valleys with a barrier of under 15 meV between them count as one. Where two bands cross, the interpolation can make the crossing look like a valley.", "The sums count the calculated bands' states within 1.2 eV of the band edges, with BoltzTraP2's limit on the Fermi function's argument (fd._FD_XMAX) set to 60. For the second set, our script finds the mean squared velocity at each energy in bins of 0.005 meV, on up to eight randomly shifted k-meshes.", "BoltzTraP2 interpolated the bands from 918 k-points that symmetry leaves distinct, and misses further points near the edges by about 1 meV. The crystal's lattice planes lie up to 9.4 Å apart, so each k-point near a band edge was put on a line of 12 across the zone, at right angles to those planes. As a check, the sums were repeated with lines of half as many, and with a Fourier series that is smoother from one line to the next, each time with other random shifts. That changes the given tables of Seebeck coefficients and conductivities by 1% or less, with a coefficient's size taken as at least 86 μV/K and at most 500.", "The undoped crystal's own electrons and holes change the coefficient by 10 μV/K or more up to 10¹⁸ per cm³ at 900 K, and the second set's often at heavier doping and lower temperature too. Those values hang on the gap, and on giving electrons and holes the same relaxation time.", "The undoped values hang on the gap, and the coefficient above all on the assumption that electrons and holes have the same relaxation time. At 600 K they hold only for a perfect crystal, since a real one's defects can outnumber so few carriers. At 300 K so few carriers cross the gap that they aren't given.", "The highest power factor is sought among the dopings of 10¹⁷ to 10²¹ per cm³ that give the coefficient the carriers' own sign, and leave the Fermi level within 0.5 eV of the gap. At 300, 600 and 900 K it is still rising at one of those limits. At 300 and 600 K its coefficient is under 100 μV/K in size, so the carriers' own conduction of heat would leave a poor thermoelectric.", "The remaining notes are on the crystal's structure and ground state.", "The crystal lies 36 meV per atom above another structure of this formula, a measured one (COD 9011471) in space group P2_1/c.", "At its size, the gap in r²SCAN+rVV10 is typically 20 to 40% too narrow, by our tests, and can be under half the real one."]}, "run_times": {"this_property": ["r²SCAN single point, 2 runs (5 atoms): 6 s (100 k-points) and 7 s (432 k-points) on 4 vCPUs (AMD EPYC).", "r²SCAN single point with band energies, 4 runs (5 atoms, 242 k-points): from 8 s (bands at 51 k-points) to 13 s (bands at 24 k-points) on 4 vCPUs, summing to 40 s.", "r²SCAN+SOC single point with band energies, 4 runs (5 atoms, 169 k-points): from 8 s (bands at 49 k-points) to 15 s (bands at 162 k-points) on 16 vCPUs, summing to 45 s.", "r²SCAN+SOC single point with band energies, 2 runs (5 atoms, 169 k-points, bands at 8 k-points): 9 to 13 s each on 4 vCPUs (AMD EPYC).", "Gaussian-process model of a hybrid's correction to the bands, 3 runs: 2 s each on 4 vCPUs (AMD EPYC), summing to 6 s.", "HSE06+SOC single point with band energies, 2 runs (5 atoms, 49 k-points, light settings): 62 s (bands at 17 k-points) and 67 s (bands at 21 k-points) on 16 vCPUs (AMD EPYC).", "r²SCAN+SOC single point with band energies, 4 runs (5 atoms, 169 k-points, bands at 131 k-points): 11 to 12 s each on 16 vCPUs (Intel Xeon), summing to 47 s.", "BoltzTraP2, band interpolation and Boltzmann transport, 3 runs (5 atoms, 5 bands): from 23 s to 55 s (both of those: 918 irreducible k-points) on 4 vCPUs (AMD EPYC), summing to 2.1 min.", "BoltzTraP2, band interpolation and search for valleys (5 atoms, 5 bands, 400 irreducible k-points): 20 s on 4 vCPUs (AMD EPYC).", "Together these used 74 vCPU-minutes."]}}